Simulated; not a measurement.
{"formula": "Cs2NaAl3F12", "space_group": "R-3m", "property": "electronic permittivity and Born charges", "method": {"name": "HSE06 perturbation theory, with the ions held, on the structure from r²SCAN", "program": "dft", "known_error": "In our tests of HSE06 on 19 crystals without moments, the electronic permittivity was typically 2% from the measured one, and at worst 35% too low."}, "notes": ["The indices and the reflectance, at normal incidence, hold well below the gap and above the vibrations, and the polarisability is by Clausius and Mossotti's relation. A single permittivity is a mean over directions, and the single index and the reflectance follow from the mean electronic permittivity. The principal indices are listed lowest first, and the birefringence is their spread.", "Tensors have x along a and y in the plane of a and b, and a Born tensor is that of the atom at its site's listed position, with a row for each direction of the field. An element's sites are numbered in the structure's order.", "The structure's stability wasn't tested in HSE06.", "The remaining notes are on the crystal's structure and ground state.", "The gap of a halide in r²SCAN is typically 25 to 35% too narrow, by our tests."], "values": {"electronic_permittivity": 1.99, "refractive_index": 1.41, "principal_refractive_indices": [1.408, 1.412, 1.412], "birefringence": 0.004, "reflectance_below_the_gap": 0.029, "electronic_polarisability_Å3_per_formula_unit": 15.4, "electronic_permittivity_tensor": [[1.99, 0, 0], [0, 1.99, 0], [0, 0, 1.98]], "born_charges_e": [{"site": "Cs", "mean": 1.31, "tensor": [[1.29, 0, 0], [0, 1.29, 0], [0, 0, 1.36]]}, {"site": "Na", "mean": 1.09, "tensor": [[1.08, 0, 0], [0, 1.08, 0], [0, 0, 1.11]]}, {"site": "Al", "mean": 2.91, "tensor": [[2.96, 0, 0], [0, 3.0, 0.11], [0, -0.01, 2.76]]}, {"site": "F1", "mean": -1.05, "tensor": [[-1.02, -0.3, -0.01], [-0.3, -1.37, 0.01], [-0.03, 0.02, -0.76]]}, {"site": "F2", "mean": -1.02, "tensor": [[-0.91, 0.01, -0.05], [0.01, -0.9, 0.03], [-0.03, 0.02, -1.25]]}]}, "structure": {"cell": {"a": 7.026, "c": 18.229}, "sites": [["Cs", "6c", 0, 0, 0.3785], ["Na", "3a", 0, 0, 0], ["Al", "9d", 0.5, 0, 0.5], ["F", "18h", 0.1251, 0.8749, 0.173], ["F", "18h", 0.1545, 0.8455, 0.9295]], "relaxed_in": "r²SCAN", "starting_structure": "a measured one from the Crystallography Open Database"}, "ground_state": {"method": "r²SCAN", "program": "dft", "energy_above_hull_meV_per_atom": 0, "magnetic_order": "none"}, "run_times": {"this_property": ["HSE06 single point (18 atoms, 2×2×2 k-mesh): 8 s on 16 vCPUs (AMD EPYC).", "HSE06 DFPT permittivity and Born charges with their ground state (18 atoms, 2×2×2 k-mesh, further k-points of its own for the field's response): 25 s on 16 vCPUs (AMD EPYC).", "Together these used 8.8 vCPU-minutes."]}}